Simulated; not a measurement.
{"formula": "Hf2PS2", "space_group": "R-3m", "property": "Bader charges", "method": {"name": "r²SCAN+rVV10, with Bader's analysis of the density", "program": "our DFT code", "known_error": "In our tests on over 100 crystals, our DFT code's and VASP's mean charges of an element differed by 0.01 e in the median, and by about 0.3 e at most, in perchlorates, where our DFT code's match a calculation with all the electrons."}, "notes": ["A Bader charge is not an oxidation state: in a salt it's usually smaller, and in an alloy it also counts how the atoms share the space.", "Our own script averages the atoms' charges, and gives any maximum of the density on a bond between two like atoms of a non-metal or metalloid to those atoms.", "Electrons between the atoms, as in an electride, count as an atom's unless the density has a maximum there.", "The values leave out spin–orbit coupling."], "values": {"mean_charges_e": {"Hf": 2.02, "P": -1.82, "S": -1.11}, "mean_basin_volumes_Å3": {"Hf": 12.6, "P": 22.4, "S": 27.2}}, "structure": {"cell": {"a": 3.636, "c": 26.733}, "sites": [["Hf", "6c", 0, 0, 0.3911], ["P", "3a", 0, 0, 0], ["S", "6c", 0, 0, 0.222]], "relaxed_in": "r²SCAN+rVV10", "starting_structure": "a calculated one from the Alexandria database"}, "ground_state": {"method": "r²SCAN+rVV10", "program": "our DFT code", "energy_above_hull_meV_per_atom": 37, "magnetic_order": "none"}, "run_times": {"this_property": ["Our DFT code, r²SCAN+rVV10 single point with Bader charges (5 atoms, 1,024 k-points): 20 s on 4 vCPUs (AMD EPYC)."]}}